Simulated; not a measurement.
{"formula": "C8H5F", "space_group": "P2_1", "property": "refractive index and optical absorption", "method": {"name": "r²SCAN+rVV10 by independent particles, moved to HSE06's gap, without excitons, local fields, phonons or spin–orbit coupling", "program": "dft", "known_error": "In our tests on three crystals of molecules or rare-gas atoms the refractive index was 6 to 9% too high, partly because their relaxed cells are denser than the measured ones."}, "notes": ["Local fields, which are strong in a molecule or a molecular ion, would lower the index most along its bonds, and can halve the birefringence.", "The onsets rest on HSE06's gap, which is too narrow in such crystals, and leave out excitons, which lower a real edge and so take back much of that error, or reverse it. In our two tests, that gap lay 0.3 and 0.4 eV above the measured edge of absorption.", "Coordinates of k are in the reciprocal axes of the conventional cell.", "The remaining notes are on the crystal's structure and ground state.", "In a crystal of molecules, the gap in r²SCAN+rVV10 was typically 35 to 45% narrower than by G₀W₀ in our tests."], "caution": "Some of these results are doubtful; see the notes after them.", "values": {"refractive_index_at_long_wavelengths": 1.81, "electronic_permittivity": 3.29, "refractive_index_at_589_nm": 1.87, "refractive_index_at_589_nm_by_polarisation": {"nearly perpendicular to the ab plane": 1.59, "along b": 1.95, "at 5° from a": 2.05}, "birefringence_at_long_wavelengths": 0.403, "birefringence_at_589_nm": 0.46, "abbe_number": 18, "onset_of_direct_absorption_at_1_per_μm_eV": 4.59, "onset_above_band_gap_eV": 0.07, "onset_of_direct_absorption_at_10_per_μm_eV": 4.63, "direct_absorption_at_589_nm_per_μm": 0, "efficiency_of_an_ideal_solar_cell_0.5_μm_thick_by_direct_absorption_percent": 0.0}, "structure": {"cell": {"a": 6.962, "b": 5.862, "c": 7.206, "beta": 104.1}, "sites": [["C", "2a", -0.0068, 0, 0.3496], ["C", "2a", 0.1112, 0.8675, 0.3128], ["C", "2a", 0.1859, 0.5032, 0.1805], ["C", "2a", 0.2493, 0.7111, 0.2702], ["C", "2a", 0.3139, 0.3473, 0.132], ["C", "2a", 0.4155, 0.1025, 0.7335], ["C", "2a", 0.4535, 0.7573, 0.3137], ["C", "2a", 0.4851, 0.8988, 0.825], ["H", "2a", 0.1048, 0.6231, 0.6155], ["H", "2a", 0.2552, 0.1906, 0.0613], ["H", "2a", 0.2591, 0.1418, 0.6999], ["H", "2a", 0.3834, 0.7792, 0.8654], ["H", "2a", 0.5057, 0.9168, 0.3843], ["F", "2a", 0.009, 0.9551, 0.8608]], "relaxed_in": "r²SCAN+rVV10", "starting_structure": "a measured one from the Crystallography Open Database"}, "ground_state": {"method": "r²SCAN+rVV10", "program": "dft", "energy_above_hull_meV_per_atom": 354, "magnetic_order": "none"}, "notes_on_the_results": {"notes": ["Every transition is moved up by 0.78 eV, which makes the least direct gap 4.59 eV, as in HSE06. The band gap in HSE06 is 4.52 eV, and without phonons nothing is absorbed between the two.", "The transition across r²SCAN+rVV10's least direct gap, at a point near k = (0.27, 0, 0.37), is allowed: its Kane energy 2|p|²/m is 1.07 eV, as a mean over polarisations. Another strong transition lies only 0.10 eV higher, and isn't counted.", "Some polarisation reaches 1 per μm at 4.59 eV, and at 4.69 eV all of them do, a spread of 0.09 eV. The first polarisation lies along b and the last at 38° from c, 90° apart.", "Up to 12 eV, the mean ε₂, smoothed by 0.1 eV, has 5 peaks, of which the lowest in energy and the most prominent are 9.2 at 4.9 eV, 4.2 at 6.1 eV, 1.3 at 6.8 eV and 4.2 at 8.0 eV.", "The remaining notes are on the crystal's structure and ground state.", "Its volume ends 6% smaller than in the measured structure from which it began. The calculation leaves out thermal and zero-point expansion."]}, "run_times": {"this_property": ["HSE06 single point with band energies (28 atoms, 24 k-points, bands at 5 k-points): 15 s on 16 vCPUs (AMD EPYC).", "r²SCAN+rVV10 single point with independent-particle optics (28 atoms, 60 k-points, 30-point k-mesh for the optics, 113 bands, k·p interpolation between the k-points): 19 s on 16 vCPUs (Intel Xeon).", "r²SCAN+rVV10 single point with independent-particle optics (28 atoms, 60 k-points, 1 k-point for the optics, 43 empty bands): 13 s on 16 vCPUs (AMD EPYC).", "Together these used 13 vCPU-minutes."]}}